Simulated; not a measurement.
{"fragment": "Cl2", "formula": "Cl2", "face": "NiSi₂(111)", "about": "Part of a network of reactions for the thermal atomic layer deposition of NiSi2 on itself. The slab was cut from the crystal at rev-vdW-DF2's lattice (a = 5.437 Å), and is 10.9 Å thick, with its lowest 50% of atoms held and Si outermost. In rev-vdW-DF2 it had the lowest surface energy of 18 endings of 9 low-index faces that aren't polar, each in its smallest cell, at chemical potentials midway between those of the film's equilibria with its two neighbouring solids. In rev-vdW-DF2's tests of this slab with Cl, CO and an adatom, a finer k-mesh than the energies' moved an energy of adsorption by up to 0.02 eV (2.5%), a wider cell (where the site was the same) by 0.009 eV (1.1%), and more held layers by 0.01 eV (1.2%), where the percentages are of those energies' mean size.", "method": "Plane-wave PAW DFT. rev-vdW-DF2 made the structures and vibrations, from starts that learned potentials proposed, and r²SCAN+rVV10, optB88-vdW and RPBE are single points on those structures. optB88-vdW is close kin to rev-vdW-DF2, so their agreement shows little, and RPBE has no dispersion, so it binds large fragments too weakly. A star marks what is adsorbed. Each fragment is alone in its cell on a clean face, where a film that grows is crowded and rough. Energies are electronic, with no zero-point energy unless they say so. The slab is Ni36Si72, with its lowest 54 atoms held, in a cell of 1.15 nm² by 27.5 Å, with a dipole correction. Its k-mesh is 2×2 shifted for structures and 3×3 shifted for energies, which are extrapolated from a Gaussian smearing of 0.2 eV. Each energy had a search for lower electronic states. rev-vdW-DF2's also tested for a magnet, and the other methods have spin only where it found one. Free molecules and solids were relaxed in rev-vdW-DF2 too, in cells and meshes of their own, and each method has one cutoff for them and the slab. Atoms count as bonded within 1.22 times the sum of their covalent radii plus 0.1 Å, and hollows of different stacking aren't told apart. Wavenumbers are with the slab held still, so by the reduced mass the stretch of a bond to one of its atoms is too low, by up to about half where that atom is much the lighter.", "search": "The learned potential PET-MAD relaxed 40 starts, which were made by docking it at random sites. It then tried 16 changes to the lowest. Another learned potential relaxed 48 more starts. DFT relaxed 5 of the proposed structures.", "known_errors": ["Against 9 binding energies of H, O and small molecules on Ru, Rh and Ir, derived from measurements, the mean absolute error was 0.33 eV (29% of the mean size) in rev-vdW-DF2, 0.49 (43%) in r²SCAN+rVV10, 0.33 (29%) in optB88-vdW and 0.29 (25%) in RPBE. In rev-vdW-DF2, all of them were too strong. RPBE's error is mostly that of NH₃ and two alkanes, which it binds too weakly or not at all. In rev-vdW-DF2, 7 differences between them of over 0.2 eV (0.61 on average) were 25% off, and 100% had the right sign. So rev-vdW-DF2 missed our pass mark (0.2 eV and 25%, with differences under 50% off and 85% right in sign). Trends between faces are barely tested. No measured case had a halogen, a precursor or a large ligand, or was on Mo or a compound.", "A random 75 early fragments were searched again, about three times as hard and from another seed. In rev-vdW-DF2 that found a state over 0.1 eV lower (3% of a mean formation energy) in 6 of them, by at most 0.8 eV. The larger ones among them had had about 50 to 65 starts on PET-MAD, where later ones have 112."], "first_starts_that_became_something_else_on_PET-MAD": {"2 Cl*": 39}, "outcome": "No minimum was found in which it stays whole. In rev-vdW-DF2 the lowest of its starts relaxed to 2 Cl*.", "run_times": ["a search for a fragment's poses with the learned potential PET-MAD (110 atoms): 377 s on 16 vCPUs (Intel Xeon).", "relaxations with a learned potential, and not DFT (110 atoms): 4 s on one shared H100.", "rev-vdW-DF2 relaxation of a slab, 6 runs (108 to 110 atoms): 33 to 370 s each on 16 vCPUs (AMD EPYC, Intel Xeon).", "rev-vdW-DF2 single point on a slab, with a search for lower electronic states, 2 runs (108 atoms): 26 to 305 s each on 16 vCPUs (AMD EPYC).", "r²SCAN+rVV10 single point on a slab, with a search for lower electronic states (108 atoms): 128 s on 16 vCPUs (AMD EPYC).", "optB88-vdW single point on a slab, with a search for lower electronic states (108 atoms): 47 s on 16 vCPUs (AMD EPYC).", "RPBE single point on a slab, with a search for lower electronic states (108 atoms): 45 s on 16 vCPUs (AMD EPYC)."]}